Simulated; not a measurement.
{"formula": "C12H10Hg", "space_group": "P2_1/c", "property": "effective masses", "method": {"name": "r²SCAN+rVV10 without spin–orbit coupling or phonons, as the bare bands' conductivity masses, averaged over each edge's carriers at 300 K", "program": "The DFT code and BoltzTraP2 26.3.1", "known_error": "We have no test on crystals of molecules, whose masses depend strongly on the functional, and whose real carriers often hop as small polarons."}, "notes": ["A carrier's mass is the harmonic mean over directions.", "The distance to the next band is the least at one k-point, among the states within 0.1 eV of the edge.", "Spin–orbit coupling on its heavy atoms can change the masses markedly.", "Coordinates of k are in the reciprocal axes of the conventional cell.", "The remaining notes are on the crystal's structure and ground state.", "In a crystal of molecules, the gap in r²SCAN+rVV10 was typically 35 to 45% narrower than by G₀W₀ in our tests."], "structure": {"cell": {"a": 5.592, "b": 7.871, "c": 11.325, "beta": 114.17}, "sites": [["Hg", "2a", 0, 0, 0], ["C", "4e", 0.1387, 0.2238, 0.2981], ["C", "4e", 0.2196, 0.1596, 0.7297], ["C", "4e", 0.3093, 0.181, 0.4237], ["C", "4e", 0.3599, 0.6254, 0.5864], ["C", "4e", 0.4439, 0.744, 0.5195], ["C", "4e", 0.4672, 0.0855, 0.7866], ["H", "4e", 0.0544, 0.6665, 0.2448], ["H", "4e", 0.0883, 0.1249, 0.6317], ["H", "4e", 0.251, 0.0889, 0.4781], ["H", "4e", 0.3199, 0.7217, 0.9203], ["H", "4e", 0.4767, 0.0064, 0.2689]], "relaxed_in": "r²SCAN+rVV10", "starting_structure": "a measured one from the Crystallography Open Database"}, "values": {"electron_mass_mₑ": 1.4, "electron_masses_by_direction_mₑ": {"at 17° from the normal to the bc plane": 1.0, "at 17° from c": 1.4, "along b": 2.5}, "electron_density_of_states_mass_mₑ": 1.4, "effective_density_of_conduction_states_at_300_K_per_cm3": 4.3e+19, "conduction_bottom_at": "Γ", "distance_to_the_next_conduction_band_eV": 0.07, "hole_mass_mₑ": 2.3, "hole_masses_by_direction_mₑ": {"along a": 0.86, "normal to the ab plane": 10, "along b": 14}, "hole_density_of_states_mass_mₑ": 4.3, "effective_density_of_valence_states_at_300_K_per_cm3": 2.2e+20, "valence_top_at": "zone-boundary point k = (0.5, 0, 0)", "distance_to_the_next_valence_band_eV": 0.0}, "ground_state": {"method": "r²SCAN+rVV10", "program": "dft", "energy_above_hull_meV_per_atom": 218, "magnetic_order": "none"}, "notes_on_the_results": {"notes": ["The remaining notes are on the crystal's structure and ground state.", "Its volume ends 5% smaller than in the measured structure from which it began. The calculation leaves out thermal and zero-point expansion."]}, "run_times": {"this_property": ["r²SCAN+rVV10 single point with band energies, 5 runs (46 atoms, 24 k-points): from 11 s (bands at 44 k-points) to 70 s (bands at 320 k-points) on 16 vCPUs, summing to 2.6 min.", "BoltzTraP2, band interpolation and Boltzmann transport (46 atoms, 11 bands, 541 irreducible k-points): 6 s on 4 vCPUs (AMD EPYC).", "Together these used 42 vCPU-minutes."]}}